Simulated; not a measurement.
{"formula": "MgCrSF5", "space_group": "P1", "property": "refractive index and optical absorption", "method": {"name": "r²SCAN+U by independent particles, moved to HSE06's gap, without excitons, local fields, phonons or spin–orbit coupling", "program": "dft", "known_error": "We have no test on magnets, and in our tests on 54 other crystals with direct gaps over 1.2 eV, it missed the refractive index measured below the gap by 3% on average."}, "notes": ["In a magnet one shift for all transitions is crude, and those within an ion's own shell, which colour many such crystals, are missing.", "The onsets share the error of HSE06's gap. In our tests on 44 magnetic insulators of 3d metals, HSE06 missed the measured gap, mostly an edge of absorption, by 0.7 eV on average, and was usually too wide.", "The remaining notes are on the crystal's structure and ground state.", "In our tests on five chlorides and bromides, the gap in r²SCAN with a U was up to 1.5 eV too narrow. We have tested no fluoride, whose gap may be several eV too narrow.", "r²SCAN+U can choose the wrong magnetic order, or give one to a crystal that really has none."], "caution": "The crystal's structure or ground state is in some doubt; see the notes after the results.", "structure": {"cell": {"a": 5.731, "b": 8.431, "c": 7.938, "alpha": 110.9, "beta": 117.17, "gamma": 100.65}, "sites": [["Mg", "1a", 0, 0, 0], ["Mg", "1a", 0.1414, 0.6561, 1.0494], ["Cr", "1a", 0.8822, 0.9152, 0.2912], ["Cr", "1a", 1.053, 0.1669, 0.7433], ["S", "1a", 0.1394, 0.569, 0.5448], ["S", "1a", 0.2969, 0.4726, 0.3885], ["F", "1a", 0.2048, 0.045, 0.3039], ["F", "1a", 0.0317, 0.7738, 0.8862], ["F", "1a", 0.5423, 0.7764, 0.2521], ["F", "1a", 0.7645, 1.0285, 0.7418], ["F", "1a", 0.8732, 0.1465, 0.4618], ["F", "1a", 0.6818, 0.9138, 1.0248], ["F", "1a", 1.0523, 0.4026, 0.8754], ["F", "1a", 1.1125, 0.9633, 0.5928], ["F", "1a", 0.914, 0.6893, 0.1613], ["F", "1a", 1.2883, 0.1834, 1.0135]], "relaxed_in": "r²SCAN+U (U = 1 eV on Cr)", "starting_structure": "a calculated one from the Alexandria database"}, "values": {"refractive_index_at_long_wavelengths": 1.5, "electronic_permittivity": 2.26, "refractive_index_at_589_nm": 1.54, "refractive_index_at_589_nm_by_polarisation": {"at 60° from a": 1.45, "at 25° from b": 1.46, "at 32° from a": 1.68}, "birefringence_at_long_wavelengths": 0.189, "birefringence_at_589_nm": 0.225, "abbe_number": null, "onset_of_direct_absorption_at_1_per_μm_eV": 2.67, "onset_above_band_gap_eV": 0.27, "onset_of_direct_absorption_at_10_per_μm_eV": 5.0, "direct_absorption_at_589_nm_per_μm": 0, "efficiency_of_an_ideal_solar_cell_0.5_μm_thick_by_direct_absorption_percent": 5.0}, "ground_state": {"method": "r²SCAN+U", "program": "dft", "energy_above_hull_meV_per_atom": 250, "magnetic_order": "antiferromagnetic"}, "notes_on_the_results": {"notes": ["Every transition is moved up by 1.02 eV, which makes the least direct gap 2.40 eV, as in HSE06. That is also its band gap.", "The transition across r²SCAN+U's least direct gap is forbidden or nearly so: its Kane energy 2|p|²/m is under 0.01 eV. The first transition at that point whose mean Kane energy is 1 eV or more lies 2.70 eV higher.", "Some polarisation reaches 1 per μm at 2.48 eV, and each has done so by 3.47 eV. But they don't all reach it at once until 4.09 eV.", "Up to 9 eV, the mean ε₂, smoothed by 0.1 eV, has peaks of 0.26 at 2.8 eV, 0.19 at 4.1 eV, 3.5 at 5.1 eV and 1.8 at 8.5 eV.", "The mean index rises by 0.0355 from 656 to 486 nm, for an Abbe number of 15.1, which doesn't count, since the crystal absorbs at or near those wavelengths.", "Sunlight (AM1.5G) offers 7.5 mA/cm² above the band gap of 2.40 eV, of which a film 500 nm thick on a mirror, with no reflection at its front, absorbs 2.6. With only the radiative loss of a perfect absorber with that gap, a film's efficiency would be 5.0%.", "The remaining notes are on the crystal's structure and ground state.", "The crystal's relaxation moved far from the starting structure.", "Another structure of this formula, one from Alexandria in space group P-1, lies 65 meV per atom below the crystal."]}, "run_times": {"this_property": ["HSE06 single point with band energies (32 atoms, 18 k-points, bands at 8 k-points, spin-polarised): 78 s on 32 vCPUs (AMD EPYC).", "r²SCAN+U single point with independent-particle optics (32 atoms, 75 k-points, 264 bands, k·p interpolation between the k-points, spin-polarised): 4.4 min on 16 vCPUs (AMD EPYC).", "r²SCAN+U single point with independent-particle optics (32 atoms, 75 k-points, 1 k-point for the optics, 64 empty bands, spin-polarised): 1.9 min on 16 vCPUs (AMD EPYC).", "Together these used 2.4 vCPU-hours."]}}